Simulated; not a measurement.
{"formula": "CaMgSi", "space_group": "Pnma", "property": "relaxed structure and ground state", "method": {"name": "r²SCAN+rVV10", "program": "dft", "in_general": "The crystal is relaxed with density functional theory in a plane-wave PAW code, using r²SCAN+rVV10, with spin. That is r²SCAN, a meta-GGA functional, with the nonlocal rVV10 term for dispersion forces. DFT starts from a learned potential's guess (PET-MAD or PET-OMat) where that lies near the starting structure, and from the starting structure too where the guess goes far. A few collinear magnetic orders are tried wherever a moment survives, and the relaxation keeps the starting symmetry unless such an order lowers it. All this is at 0 K, for perfectly ordered crystals, without zero-point energy, spin–orbit coupling or a Hubbard U."}, "structure": {"cell": {"a": 7.452, "b": 4.419, "c": 8.247}, "sites": [["Ca", "4c", 0.0186, 0.25, 0.1814], ["Mg", "4c", 0.1439, 0.25, 0.5642], ["Si", "4c", 0.2709, 0.25, 0.8862]], "relaxed_in": "r²SCAN+rVV10", "starting_structure": "a measured one from the Crystallography Open Database", "before_relaxation": {"space_group": "Pnma", "cell": {"a": 7.475, "b": 4.427, "c": 8.315}, "sites": [["Ca", "4c", 0.0194, 0.25, 0.1808], ["Mg", "4c", 0.1442, 0.25, 0.5638], ["Si", "4c", 0.2707, 0.25, 0.8856]]}}, "values": {"volume_Å3_per_atom": 22.63, "density_g_per_cm3": 2.26, "formation_energy_eV_per_atom": -0.512, "cohesive_energy_eV_per_atom": 3.46, "band_gap_eV": 0.13, "least_direct_gap_eV": 0.14, "magnetic_order": "none"}, "measured": ["Measured at an unlisted temperature: a = 7.475 Å, b = 4.427 Å and c = 8.315 Å (Whalen et al., Chemistry of Materials, 2010; COD 4000954). The relaxed volume is 1.3% smaller. In the measured cell, the relaxed fractional coordinates put every atom within 0.01 Å of its measured place."], "notes_on_the_results": {"notes": ["Relaxed CaMgSi: space group Pnma, 12 atoms in the primitive cell, 22.63 Å³ per atom, 2.26 g/cm³", "Neighbours: Ca has 5 Si (1 at 3.08, 2 at 3.14 and 2 at 3.19 Å), 6 Mg at 3.28 to 3.48 Å and 2 Ca at 3.73 Å. Mg has 4 Si (2 at 2.73, 1 at 2.81 and 1 at 2.82 Å), 2 Mg at 3.26 Å and 6 Ca at 3.28 to 3.48 Å. Si has 4 Mg (2 at 2.73, 1 at 2.81 and 1 at 2.82 Å) and 5 Ca (1 at 3.08, 2 at 3.14 and 2 at 3.19 Å).", "Formation energy: −0.512 eV per atom, from fcc Ca (space group Fm-3m), hcp Mg (space group P6_3/mmc) and Si (space group Fd-3m).", "Magnetism: no moments survive from a start with parallel spins.", "Band gap (r²SCAN+rVV10): 0.13 eV, indirect, from Γ to the zone-boundary point k = (0, 0.5, 0.5). The least direct gap is 0.14 eV, at Γ. Here k is in the reciprocal axes of the conventional cell."]}, "run_times": {"this_calculation": ["r²SCAN+rVV10 single point, 4 runs (12 atoms): from 9 s (54 k-points, light settings) to 30 s (45 k-points, spin-polarised) on 4 vCPUs (Intel Xeon), summing to 76 s.", "r²SCAN+rVV10 relaxation (12 atoms, 72 k-points, 5 steps): 6 s on 16 vCPUs (AMD EPYC).", "r²SCAN+rVV10 single point with band energies, 2 runs (12 atoms, 90 k-points): 4 s (bands at 32 k-points) and 9 s (bands at 120 k-points) on 16 vCPUs.", "r²SCAN+rVV10 single point with band energies (12 atoms, 90 k-points, bands at 4 k-points): 17 s on 4 vCPUs (Intel Xeon).", "Together these used 11 vCPU-minutes."]}}